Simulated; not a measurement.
{"fragment": "SiHBr3", "formula": "SiHBr3", "face": "ZrSi₂(021)", "about": "Part of a network of reactions for the thermal atomic layer deposition of ZrSi2 on itself. The slab was cut from the crystal at rev-vdW-DF2's lattice (a = 3.698, b = 14.789, c = 3.674 Å), and is 8.9 Å thick, with its lowest 56% of atoms held and Si outermost. In rev-vdW-DF2 it had the lowest surface energy, by only 2.8%, of 36 endings of 9 low-index faces that aren't polar, each in its smallest cell, at chemical potentials midway between those of the film's equilibria with its two neighbouring solids. In rev-vdW-DF2's tests of this slab with Cl, CO and an adatom, a finer k-mesh than the energies' moved an energy of adsorption by up to 0.02 eV (1.3%), a wider cell (where the site was the same) by 0.03 eV (2.3%), and more held layers by 0.10 eV (7.1%), where the percentages are of those energies' mean size. By rev-vdW-DF2's static energies this ending would take up more Si even at the film's Si-poor limit, so a lone fragment here binds to a face that would probably be partly covered.", "method": "Plane-wave PAW DFT. rev-vdW-DF2 made the structures and vibrations, from starts that learned potentials proposed, and r²SCAN+rVV10, optB88-vdW and RPBE are single points on those structures. optB88-vdW is close kin to rev-vdW-DF2, so their agreement shows little, and RPBE has no dispersion, so it binds large fragments too weakly. A star marks what is adsorbed. Each fragment is alone in its cell on a clean face, where a film that grows is crowded and rough. Energies are electronic, with no zero-point energy unless they say so. The slab is Zr18Si36, with its lowest 30 atoms held, in a cell of 0.92 nm² by 27.5 Å, with a dipole correction. Its k-mesh is 2×2 shifted for structures and 3×3 for energies, which are extrapolated from a Gaussian smearing of 0.2 eV. Each energy had a search for lower electronic states. rev-vdW-DF2's also tested for a magnet, and the other methods have spin only where it found one. Free molecules and solids were relaxed in rev-vdW-DF2 too, in cells and meshes of their own, and each method has one cutoff for them and the slab. Atoms count as bonded within 1.22 times the sum of their covalent radii plus 0.1 Å, and hollows of different stacking aren't told apart. Wavenumbers are with the slab held still, so by the reduced mass the stretch of a bond to one of its atoms is too low, by up to about half where that atom is much the lighter.", "search": "The learned potential PET-MAD relaxed 112 starts, which were made by bringing the free molecule down onto the face, so a form that lies behind a barrier isn't among them. It then tried 64 changes to the lowest. Another learned potential relaxed 144 more starts. DFT relaxed 5 of the proposed structures.", "known_errors": ["Against 9 binding energies of H, O and small molecules on Ru, Rh and Ir, derived from measurements, the mean absolute error was 0.33 eV (29% of the mean size) in rev-vdW-DF2, 0.49 (43%) in r²SCAN+rVV10, 0.33 (29%) in optB88-vdW and 0.29 (25%) in RPBE. In rev-vdW-DF2, all of them were too strong. RPBE's error is mostly that of NH₃ and two alkanes, which it binds too weakly or not at all. In rev-vdW-DF2, 7 differences between them of over 0.2 eV (0.61 on average) were 25% off, and 100% had the right sign. So rev-vdW-DF2 missed our pass mark (0.2 eV and 25%, with differences under 50% off and 85% right in sign). Trends between faces are barely tested. No measured case had a halogen, a precursor or a large ligand, or was on Mo or a compound.", "A random 75 early fragments were searched again, about three times as hard and from another seed. In rev-vdW-DF2 that found a state over 0.1 eV lower (3% of a mean formation energy) in 6 of them, by at most 0.8 eV. The larger ones among them had had about 50 to 65 starts on PET-MAD, where later ones have 112."], "adsorption_energy_eV": {"reaction": "SiHBr3(g) → SiHBr3*", "rev-vdW-DF2": -0.49, "r²SCAN+rVV10": -0.49, "optB88-vdW": -0.59, "RPBE": 0.29, "range": "0.88 eV, 189% of their mean size (0.10 eV without RPBE)", "signs": "differ, but only by RPBE's"}, "formation_energy_eV": {"reaction": "3 HBr(g) + SiH4(g) → SiHBr3* + 3 H2(g)", "rev-vdW-DF2": -2.79, "r²SCAN+rVV10": -2.89, "optB88-vdW": -2.95, "RPBE": -1.76, "range": "1.19 eV, 46% of their mean size (0.16 eV without RPBE)", "signs": "agree"}, "desorption": {"about": "Whole, by detailed balance with an ideal gas, assuming that every collision sticks with no barrier, on 15 sites a nm². It may react sooner. The adsorbate's atoms vibrate harmonically on a rigid slab, with imaginary modes and those under 50 cm⁻¹ raised to that, which understates the entropy of what is loosely bound.", "°C": [200, 300, 400], "rev-vdW-DF2_zero_point_change_on_adsorbing_eV": -0.01, "free_energy_of_adsorption_at_10_Pa_eV": {"rev-vdW-DF2": [0.77, 1.03, 1.28], "r²SCAN+rVV10": [0.78, 1.03, 1.28], "optB88-vdW": [0.68, 0.93, 1.18]}, "log10_rate_constant_per_s": {"rev-vdW-DF2": [11.9, 12.7, 13.2], "r²SCAN+rVV10": [12.0, 12.7, 13.2], "optB88-vdW": [10.9, 11.8, 12.4], "range": [1.1, 0.9, 0.8]}, "unbound_at_this_structure_or_too_weakly_bound_for_a_rate_in": ["RPBE"]}, "in_rev-vdW-DF2": {"bonded": "H to 1 Zr", "bonds_to_the_slab_Å": {"H3–Zr(s)": [2.26]}, "own_bonds_Å": {"Br1–Si2": 2.21, "Si2–H3": 1.5, "Si2–Br4": 2.21, "Si2–Br5": 2.21}, "bader_charge_e": -0.08, "bader_charges_e": {"Br1": -0.64, "Si2": 2.52, "H3": -0.67, "Br4": -0.64, "Br5": -0.64}, "work_function_eV": {"clean": 4.95, "with_it": 4.79}, "d_band_centre_of_the_bonded_atoms_when_clean_eV": 1.3, "largest_move_of_a_slab_atom_Å": 0.06, "wavenumbers_cm-1": "8 11 12 33 34 41 101 105 163 334 458 461 581 582 2116", "poses_and_their_eV_above_it_on_the_structures_mesh": [["H to 1 Zr", 0.0], ["no bond to the slab", 0.02]], "structure_Å": "Br1 0.00 0.00 3.14; Si2 0.03 2.16 2.68; H3 -0.24 2.34 1.23; Br4 1.99 3.06 3.15; Br5 -1.61 3.22 3.72; Zr(s) -0.31 2.39 -1.03"}, "run_times": ["a search for a fragment's poses with the learned potential PET-MAD (59 atoms): 338 s on 16 vCPUs (AMD EPYC).", "relaxations with a learned potential, and not DFT (59 atoms): 23 s on one shared H100.", "rev-vdW-DF2 relaxation of a slab, 6 runs (54 to 59 atoms): 18 to 93 s each on 16 vCPUs (AMD EPYC, Intel Xeon).", "rev-vdW-DF2 single point on a slab, with a search for lower electronic states, 3 runs (54 to 59 atoms): 10 to 477 s each on 16 vCPUs (AMD EPYC, Intel Xeon).", "r²SCAN+rVV10 single point on a slab, with a search for lower electronic states, 2 runs (54 to 59 atoms): 170 to 227 s each on 16 vCPUs (Intel Xeon).", "optB88-vdW single point on a slab, with a search for lower electronic states, 2 runs (54 to 59 atoms): 57 to 75 s each on 16 vCPUs (Intel Xeon).", "RPBE single point on a slab, with a search for lower electronic states, 2 runs (54 to 59 atoms): 38 to 42 s each on 16 vCPUs (Intel Xeon).", "rev-vdW-DF2 force constants of an adsorbate by finite differences in the DFT code (59 atoms): 403 s on 16 vCPUs (Intel Xeon)."]}